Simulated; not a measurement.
{"formula": "KCeTiO4", "space_group": "P4/nmm", "property": "refractive index and optical absorption", "method": {"name": "r²SCAN+U by independent particles, moved to HSE06's gap, without excitons, local fields, phonons or spin–orbit coupling", "program": "dft", "known_error": "We have no test on magnets, and in our tests on 54 other crystals with direct gaps over 1.2 eV, it missed the refractive index measured below the gap by 3% on average."}, "notes": ["Spin–orbit coupling, which is left out, splits a partly filled f shell, and may change the gap and this spectrum markedly.", "The onsets share the error of HSE06's gap. We have no test on such magnets, and in our tests on 44 magnetic insulators of 3d metals HSE06 missed the measured gap by 0.7 eV on average.", "The remaining notes are on the crystal's structure and ground state.", "In our tests on UO₂, CeO₂ and CeF₃, the gap in r²SCAN+U was about 1 to 3 eV too narrow (against the measured gaps in Chen and Kaltsoyannis, J. Phys. Chem. C 126, 11426, 2022; Lukens et al., Chemical Science, 2023; and Itoh et al., Journal of Luminescence, 2009).", "r²SCAN+U can choose the wrong magnetic order, or give one to a crystal that really has none."], "caution": "Some of these results are doubtful; see the notes after them.", "values": {"refractive_index_at_long_wavelengths": 2.0, "electronic_permittivity": 3.98, "refractive_index_at_589_nm": 2.06, "refractive_index_at_589_nm_by_polarisation": {"across c": 2.05, "along c": 2.08}, "birefringence_at_long_wavelengths": 0.069, "birefringence_at_589_nm": 0.07, "abbe_number": null, "onset_of_direct_absorption_at_1_per_μm_eV": 2.32, "onset_above_band_gap_eV": 0.56, "onset_of_direct_absorption_at_10_per_μm_eV": 5.66, "direct_absorption_at_589_nm_per_μm": 0.0062, "efficiency_of_an_ideal_solar_cell_0.5_μm_thick_by_direct_absorption_percent": 8.4}, "structure": {"origin_choice": 2, "cell": {"a": 3.824, "c": 13.462}, "sites": [["K", "2c", 0.25, 0.25, 0.0923], ["Ce", "2c", 0.25, 0.25, 0.3958], ["Ti", "2c", 0.25, 0.25, 0.7572], ["O", "2c", 0.25, 0.25, 0.5677], ["O", "2c", 0.25, 0.25, 0.8869], ["O", "4f", 0.75, 0.25, 0.2744]], "relaxed_in": "r²SCAN+U (U = 1 eV on Ce and 1.4 eV on Ti)", "starting_structure": "a calculated one, made by putting other elements into a structure from the Materials Project or the Crystallography Open Database and relaxing it with the learned potential PET-OMat"}, "ground_state": {"method": "r²SCAN+U", "program": "dft", "energy_above_hull_meV_per_atom": 0, "magnetic_order": "ferromagnetic", "kind_of_order_is_decided_in_this_method": false}, "notes_on_the_results": {"notes": ["Every transition is moved up by 1.47 eV, which makes the least direct gap 1.77 eV, as in HSE06. That is also its band gap.", "The transition across r²SCAN+U's least direct gap, at Z, is forbidden or nearly so: its Kane energy 2|p|²/m is under 0.01 eV. No transition at that point up to 3.0 eV higher has a mean Kane energy of 1 eV.", "Direct absorption that is under 1 per μm, but can still matter in a thick piece, begins at the least direct gap of 1.77 eV.", "Some polarisation reaches 1 per μm at 2.30 eV, and at 3.23 eV all of them do, a spread of 0.93 eV. By axis, it is first reached at 2.31 eV across c and 3.13 eV along c. In between, the strongest absorption falls back to 1.4 per μm, at 3.14 eV.", "Up to 9 eV, the mean ε₂, smoothed by 0.1 eV, has peaks of 0.24 at 3.3 eV, 4.7 at 7.0 eV and 4.7 at 8.3 eV.", "Light of 589 nm lies above the direct gap, so the index there is the real part of a complex one, which we haven't tested and which can change fast with the wavelength. The mean index rises by 0.0117 from 656 to 486 nm, for an Abbe number of 90.4, which doesn't count, since the crystal absorbs at or near those wavelengths.", "Sunlight (AM1.5G) offers 20.6 mA/cm² above the band gap of 1.77 eV, of which a film 500 nm thick on a mirror, with no reflection at its front, absorbs 6.4. With only the radiative loss of a perfect absorber with that gap, a film's efficiency would be 8.4%. That is as uncertain as the absorption near the edge.", "The shift exceeds the gap that it corrects, so the strength of the absorption near the edge is uncertain. Where that absorption is strong, the index is uncertain too, even at long wavelengths. In a magnet one shift for all transitions is crude, and those within an ion's own shell, which colour many such crystals, are missing. Its magnetic order, with its orbitals, has less symmetry than the given structure, and so adds to any difference between polarisations. Domains, or warmth, would average that part out. r²SCAN+U misplaces the f levels of Ce, so the transitions from or to them are unreliable.", "The order of its spins splits polarisations that the given structure makes alike, so the spread of the onsets is unsure, and the birefringence may owe something to that order.", "The remaining notes are on the crystal's structure and ground state.", "The magnetic order is undecided, since the lowest states are too close to rank with confidence.", "An order of the f orbitals strains the crystal by up to 0.3%, which is averaged out in the structure that is given."]}, "run_times": {"this_property": ["HSE06 single point with band energies (14 atoms, 36 k-points, bands at 3 k-points, spin-polarised): 2.0 min on 16 vCPUs (AMD EPYC).", "r²SCAN+U single point with independent-particle optics, 2 runs (14 atoms, 196 k-points, spin-polarised): 40 s (1 k-point for the optics, 51 empty bands) and 7.0 min (77 empty bands, k·p interpolation between the k-points) on 16 vCPUs.", "Together these used 2.6 vCPU-hours."]}}